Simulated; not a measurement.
{"formula": "MgAu6Sn", "space_group": "P4/mmm", "property": "plasma frequency and Fermi velocity", "method": {"name": "r²SCAN", "program": "The DFT code and BoltzTraP2 26.3.1", "known_error": "In our tests on 28 metals, its plasma frequencies missed the measured ones by 13% in the median and were mostly too high, most of all in the magnets Fe and FeSn, at 1.7 and 2.6 times the measured."}, "notes": ["BoltzTraP2 interpolated the bands from 864 irreducible k-points. The sums over the Fermi surface are at 300 K, without spin–orbit coupling. The plasma frequency is Drude's, unscreened. All electrons are taken to have one mean free path λ, which isn't calculated. Correlations that make electrons heavier are left out."], "values": {"plasma_frequency_eV": 6.64, "rms_fermi_velocity_1e5_m_per_s": 9.81, "resistivity_times_mean_free_path_1e-16_ohm_m2": 11.4, "lowest_plasma_frequency_eV": 6.35, "highest_plasma_frequency_eV": 6.77, "resistivity_times_mean_free_path_along_best_axis_1e-16_ohm_m2": 10.9, "resistivity_times_mean_free_path_along_worst_axis_1e-16_ohm_m2": 12.4}, "structure": {"cell": {"a": 4.123, "c": 8.561}, "sites": [["Mg", "1a", 0, 0, 0], ["Au", "1c", 0.5, 0.5, 0], ["Au", "1d", 0.5, 0.5, 0.5], ["Au", "4i", 0, 0.5, 0.2372], ["Sn", "1b", 0, 0, 0.5]], "relaxed_in": "r²SCAN", "starting_structure": "a calculated one from the Alexandria database"}, "ground_state": {"method": "r²SCAN", "program": "dft", "energy_above_hull_meV_per_atom": 65, "magnetic_order": "none"}, "notes_on_the_results": {"notes": ["The plasma frequency is 6.77 eV in the ab plane and 6.35 along c, with a root mean square of 6.64. On their own k-mesh, these sums have 0.32 states per eV and atom at the Fermi level.", "The resistivity times λ is 10.9 × 10⁻¹⁶ Ω m² in the ab plane and 12.4 along c, with a harmonic mean of 11.4."]}, "run_times": {"this_property": ["r²SCAN single point with band energies, 2 runs (8 atoms, 294 k-points): 30 s (bands at 60 k-points) and 45 s (bands at 147 k-points) on 4 vCPUs (Intel Xeon).", "r²SCAN single point with band energies, 5 runs (8 atoms, 294 k-points): from 9 s (bands at 320 k-points) to 78 s (bands at 864 k-points) on 16 vCPUs, summing to 2.4 min.", "BoltzTraP2, band interpolation and Boltzmann transport, 4 runs (8 atoms): from 14 s (4 bands, 354 irreducible k-points) to 23 s (4 bands, 864 irreducible k-points) on 4 vCPUs (AMD EPYC), summing to 74 s.", "Together these used 48 vCPU-minutes."]}}